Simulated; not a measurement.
{"formula": "AuInGeSe3", "space_group": "Cmcm", "property": "band gap under pressure", "method": {"name": "r²SCAN, from cells of slightly less and more volume with the shape and atoms relaxed, at 0 K", "program": "dft", "known_error": "In our tests of r²SCAN on nine mostly stiff crystals without moments, the gap's dE/d ln V was on average 1.0 eV from the measured one and its dE/dP 7 meV per GPa, though a soft crystal's error per GPa can be many times that."}, "notes": ["The slopes leave out spin–orbit coupling, which can change them."], "caution": "Some of these results are doubtful; see the notes after them.", "structure": {"cell": {"a": 3.937, "b": 13.901, "c": 10.596}, "sites": [["Au", "4c", 0, 0.3313, 0.25], ["In", "4a", 0, 0, 0], ["Ge", "4c", 0, 0.6867, 0.25], ["Se", "4c", 0, 0.0598, 0.25], ["Se", "8f", 0, 0.3641, 0.0218]], "relaxed_in": "r²SCAN", "starting_structure": "a calculated one from the Open Quantum Materials Database"}, "values": {"gap_slope_with_pressure_meV_per_GPa": -81.9, "gap_slope_with_log_volume_eV": 3.59, "least_direct_gap_slope_with_log_volume_eV": 3.5, "hydrostatic_bulk_modulus_GPa": 43.8}, "ground_state": {"method": "r²SCAN", "program": "dft", "energy_above_hull_meV_per_atom": 101, "band_gap_eV": 0.6, "band_gap_with_spin_orbit_eV": 0.57, "magnetic_order": "none"}, "notes_on_the_results": {"notes": ["With 2% less and more volume (steps of 0.02 in ln V), and the shape and atoms relaxed, the pressure changes by +0.92 and −0.83 GPa, which is a bulk modulus of 43.8 GPa. Each 1% of volume changes a by 0.27%, b by 0.60% and c by 0.14%.", "The r²SCAN gap changes by −73 meV when squeezed and by +70 meV when stretched, so dE/d ln V is 3.59 eV and dE/dP is −81.9 meV per GPa.", "The least direct gap changes by −72 meV when squeezed and by +68 meV when stretched, so its dE/d ln V is 3.50 eV and its dE/dP is −80.0 meV per GPa.", "Its elastic constants didn't settle whether the structure is mechanically stable, and these results are for it with its symmetry kept.", "The remaining notes are on the crystal's structure and ground state.", "At its size, the gap in r²SCAN is typically 20 to 40% too narrow, by our tests, and can be under half the real one."]}, "run_times": {"this_property": ["r²SCAN relaxation in a fixed cell, 6 runs (12 atoms, 144 k-points): from 12 s (3 steps) to 22 s (5 steps) on 16 vCPUs, summing to 95 s.", "r²SCAN single point with band energies, 3 runs (12 atoms, 96 k-points, bands at 32 k-points): 18 to 19 s each on 4 vCPUs (AMD EPYC), summing to 56 s.", "Together these used 29 vCPU-minutes."]}}